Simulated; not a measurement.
{"formula": "Y4Ti2Nb2O15", "space_group": "Imm2", "property": "Bader charges", "method": {"name": "r²SCAN, with Bader's analysis of the density", "program": "our DFT code", "known_error": "In our tests on over 100 crystals, our DFT code's and VASP's mean charges of an element differed by 0.01 e in the median, and by about 0.3 e at most, in perchlorates, where our DFT code's match a calculation with all the electrons."}, "notes": ["Sites are numbered by element in the order of the structure's list, and are given only where an element's atoms differ by 0.05 e or more.", "A Bader charge is not an oxidation state: in a salt it's usually smaller, and in an alloy it also counts how the atoms share the space.", "Our own script averages the atoms' charges, and gives any maximum of the density on a bond between two like atoms of a non-metal or metalloid to those atoms.", "The remaining notes are on the crystal's structure and ground state.", "In a wide-gap oxide of Ti, V, Nb, Ta, Mo or W, the gap in r²SCAN is typically 0 to 15% below the measured edge of absorption, by our tests."], "structure": {"cell": {"a": 7.14, "b": 7.277, "c": 10.229}, "sites": [["Y", "4c", 0.2483, 0, 0], ["Y", "4d", 0, 0.2446, 0.2443], ["Ti", "4c", 0.2346, 0, 0.5086], ["Nb", "4d", 0, 0.2377, 0.7444], ["O", "2a", 0, 0, 0.1256], ["O", "2a", 0, 0, 0.4001], ["O", "2a", 0, 0, 0.6341], ["O", "2a", 0, 0, 0.8606], ["O", "2b", 0, 0.5, 0.0658], ["O", "2b", 0, 0.5, 0.3688], ["O", "2b", 0, 0.5, 0.6688], ["O", "8e", 0.2024, 0.3008, 0.8626], ["O", "8e", 0.2293, 0.2295, 0.6117]], "relaxed_in": "r²SCAN", "starting_structure": "a calculated one from the Alexandria database"}, "values": {"mean_charges_e": {"Y": 2.26, "Ti": 2.36, "Nb": 2.88, "O": -1.3}, "charges_of_unlike_sites_e": {"O1": -1.42, "O2": -1.28, "O3": -1.17, "O4": -1.33, "O5": -1.26, "O6": -1.48, "O7": -1.31, "O8": -1.27, "O9": -1.3}, "mean_basin_volumes_Å3": {"Y": 11.9, "Ti": 7.0, "Nb": 8.8, "O": 12.4}}, "ground_state": {"method": "r²SCAN", "program": "our DFT code", "energy_above_hull_meV_per_atom": 66, "magnetic_order": "none"}, "run_times": {"this_property": ["Our DFT code, r²SCAN single point with Bader charges (23 atoms, 144 k-points): 41 s on 4 vCPUs (AMD EPYC)."]}}